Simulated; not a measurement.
{"formula": "MoFe3Ir12", "space_group": "P4/mmm", "property": "relaxed structure and formation energy", "method": {"name": "r²SCAN", "program": "dft", "known_error": "On magnetic metals in our tests, it missed measured formation enthalpies by 0.08 eV per atom and volumes by 2% on average. Its competing phases and elements may have used any of our builds. Put on one zero, their energies agreed within 0.13 meV per atom in nine of ten, but about one magnetic run in fifty ended in another state."}, "notes": ["A learned potential took the relaxation's first steps, and DFT finished it. No distortion of lower symmetry was looked for, except any that an order of spins or orbitals brings, so the crystal may be unstable against one.", "The values with spin–orbit coupling rest on a further run, with no atom moved and the spins started along c. All the others leave it out.", "The hull is built from a list of measured and predicted phases of these elements, in the same method. Most of those were relaxed by a learned potential and then loosely by DFT, which in a few left the potential's cell as it was.", "In our tests the cohesive energies of 22 transition metals missed by 0.4 eV per atom on average, and a compound carries its elements' errors in proportion.", "The states at the Fermi level are averaged over about 0.1 eV.", "A label such as Fe1 counts that element's sites, in the structure's order.", "The formation energy is relative to bcc Mo, ferromagnetic bcc Fe and fcc Ir.", "Our list of phases has no other structure of this formula, so none was compared.", "r²SCAN puts the magnetic metals Cr, Fe and Co too low in energy beside many of their compounds, so one that has been made can seem unstable, most of all where that element is among its competing phases. In our tests, the formation energies of CoSb, Co₂P, Zr₂Co, HfCo₂, FeGe, FeSi and Cr₃Si lay about 0.1 to 0.2 eV per atom above measured ones, but those of Pt's alloys with Cr or Fe (CrPt₃, FePt, FePt₃ and Fe₃Pt) lay about as far below.", "r²SCAN can give a metal moments that are too large, or that the real one lacks, and can choose the wrong order."], "caution": "Some of these results are doubtful; see the notes after them.", "values": {"formation_energy_eV_per_atom": -0.161, "energy_above_hull_meV_per_atom": 15, "cohesive_energy_eV_per_atom": 6.73, "band_gap_eV": 0.0, "states_at_fermi_level_per_eV_per_atom": 0.78, "unenhanced_sommerfeld_coefficient_mJ_per_K2_per_mol_of_atoms": 1.84, "density_g_per_cm3": 19.09, "volume_Å3_per_atom": 13.97, "magnetic_order": "antiferromagnetic", "kind_of_order_is_decided_in_this_method": false, "net_moment_μB_per_formula_unit": 0.0, "formation_energy_with_spin_orbit_eV_per_atom": -0.163, "band_gap_with_spin_orbit_eV": 0.0, "states_at_fermi_level_with_spin_orbit_per_eV_per_atom": 0.8, "dimensions_of_bonding": 3, "is_polar": false, "nearest_neighbours_Å": {"Fe–Ir": 2.66, "Ir–Ir": 2.69, "Mo–Ir": 2.7}, "neighbours": {"Mo": "12 Ir at 2.70 Å [cuboctahedron]", "Fe1 and Fe2": "12 Ir at 2.66 to 2.76 Å [cuboctahedron]", "Ir1": "4 Mo at 2.70 Å and 8 Ir at 2.70 Å [cuboctahedron]", "Ir2, Ir3 and Ir5": "8 Ir at 2.69 to 2.71 Å and 4 Fe at 2.66 to 2.70 Å [cuboctahedron]", "Ir4": "8 Ir (6 at 2.70 and 2 at 2.71 Å), 2 Mo at 2.70 Å and 2 Fe at 2.76 Å [cuboctahedron]"}, "shortest_distances_of_other_pairs_Å": {"Fe–Fe": 3.76, "Mo–Mo": 3.82, "Mo–Fe": 3.9}, "lowest_mixture_of_other_formulas": [{"formula": "FeIr7", "space_group": "Fm-3m", "share_of_atoms": 0.5, "formation_energy_eV_per_atom": -0.071, "structure_is_from": "Alexandria"}, {"formula": "FeIr", "space_group": "Pm-3m", "share_of_atoms": 0.25, "formation_energy_eV_per_atom": -0.2, "structure_is_by_analogy": true}, {"formula": "MoIr3", "space_group": "P6_3/mmc", "share_of_atoms": 0.25, "formation_energy_eV_per_atom": -0.36, "structure_is_from": "the Materials Project"}], "energy_above_that_mixture_meV_per_atom": 15}, "structure": {"cell": {"a": 3.819, "c": 15.321}, "sites": [["Mo", "1a", 0, 0, 0], ["Fe", "1b", 0, 0, 0.5], ["Fe", "2g", 0, 0, 0.2547], ["Ir", "1c", 0.5, 0.5, 0], ["Ir", "1d", 0.5, 0.5, 0.5], ["Ir", "2h", 0.5, 0.5, 0.2507], ["Ir", "4i", 0, 0.5, 0.125], ["Ir", "4i", 0, 0.5, 0.3759]], "relaxed_in": "r²SCAN", "before_relaxation": {"source": "a calculated one from the Alexandria database", "space_group": "P4/mmm", "cell": {"a": 3.844, "c": 15.366}, "sites": [["Mo", "1a", 0, 0, 0], ["Fe", "1b", 0, 0, 0.5], ["Fe", "2g", 0, 0, 0.2565], ["Ir", "1c", 0.5, 0.5, 0], ["Ir", "1d", 0.5, 0.5, 0.5], ["Ir", "2h", 0.5, 0.5, 0.2512], ["Ir", "4i", 0, 0.5, 0.1258], ["Ir", "4i", 0, 0.5, 0.3759]]}}, "notes_on_the_results": {"notes": ["The magnetic order is undecided, since the lowest states are too close to rank with confidence.", "In its magnetic order, a distortion strains the crystal by up to 0.3%, which is averaged out in the structure that is given."]}, "run_times": {"relaxation_and_ground_state": ["The learned potential PET-OMat, first guess at the structure, which DFT may not use (16 atoms): 11 s on 4 vCPUs (AMD EPYC).", "r²SCAN single point, 5 runs (16 atoms): from 21 s (36 k-points, spin-polarised) to 76 s (200 k-points, spin-polarised, light settings) on 4 vCPUs (Intel Xeon), summing to 3.1 min.", "r²SCAN single point, 16 runs (spin-polarised): from 21 s (32 atoms, 100 k-points, light settings) to 4.5 min (32 atoms, 576 k-points) on 16 vCPUs (Intel Xeon), summing to 17 min.", "r²SCAN relaxation, 5 runs (spin-polarised): from 24 s (16 atoms, 196 k-points, 4 steps) to 3.7 min (32 atoms, 576 k-points, 4 steps) on 16 vCPUs (Intel Xeon), summing to 7.7 min.", "r²SCAN single point with band energies (32 atoms, 576 k-points, bands at 122 k-points, spin-polarised): 5.6 min on 16 vCPUs (Intel Xeon).", "r²SCAN single point with density of states (32 atoms, 50 k-points, 400-point k-mesh for the density of states, spin-polarised): 1.9 min on 16 vCPUs (Intel Xeon).", "r²SCAN+SOC single point with density of states (32 atoms, 50 k-points, 400-point k-mesh for the density of states): 9.3 min on 16 vCPUs (Intel Xeon).", "Together these used 11 vCPU-hours."]}}